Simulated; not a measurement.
{"material": "amorphous Nb₂₅Zr₂₃Te₅₂ oxide", "family": "optical oxide films and glasses", "design": {"base": "Te", "second": "Zr", "second_percent": 23, "third": "Nb", "third_percent": 25, "fourth": null, "fourth_percent": 0}, "nominal_atomic_percent": {"Nb": 8.0, "O": 68.0, "Te": 16.64, "Zr": 7.36}, "method": "One cell of this glass, which learned potentials quenched from the melt and DFT then relaxed. One cell's values scatter about the glass's. Springs kept the hot anions from pairing. So fast a quench leaves more disorder than a real glass has, and the composition may really crystallise or unmix. VASP then calculated the cells in r²SCAN+rVV10 at one k-point, without spin. A cell counts as relaxed if no force is over 0.15 eV/Å. A learned potential proposes how the ions follow a strain or a field, and directions in which it slides are pinned. That can leave one cell's modulus a fifth too high. The moduli are Voigt's averages, an upper bound. Neighbours are counted within 1.32 times the cation's usual distance to its three nearest anions, and their means are over the cations. The mean bond length averages each kind of bond's median. The formation energy is from the elements' crystals and molecules, whose runs had their own cutoff and k-meshes, with no correction. The electrons' responses are plain r²SCAN's. The spectrum is of independent electrons on a finer mesh, with the empty bands raised by HSE06's shift. Tauc's line is fitted where α is 30,000 to 200,000 per cm, and no gap is given where it ends well below the cells' lowest transitions. The index is at 633 nm, from ε∞ in a finite field, with that spectrum's dispersion.", "check_against_measurements": {"summary": "Against measurements on dense films and bulk glasses of oxides and oxynitrides, this method's mean error, and its root-mean-square error in a change, were: density 1% low and 5% (45 cases); Young's modulus 18% low and 21% (29 cases); index 1% high and 3% (34 cases); dielectric constant κ 3% low and 37% (76 cases); Tauc gap 13% low and 23% (31 cases, and 1 with no value). Over amorphous materials of all sorts, they were 1% high and 2% for 50 bond lengths, and 1% high and 13% for 53 coordination numbers. No formation energy or thermal conductivity was compared.", "properties": {"density": {"bar": "met", "least_change_taken_as_resolved": "12%"}, "Young's modulus": {"bar": "missed, with an error in a change of 21% (23% among films), against a bar of 11% and 64% for predicting no change", "least_change_taken_as_resolved": "26%"}, "refractive index": {"bar": "missed, with an error in a change of 4.1% among films, against a bar of 3.5% and 19% for predicting no change", "least_change_taken_as_resolved": "7%"}, "dielectric constant κ": {"bar": "missed, with an error in a change of 37% (45% among films), against a bar of 15% and 90% for predicting no change", "least_change_taken_as_resolved": "57%"}, "Tauc gap": {"bar": "missed, with an error in a change of 23%, against a bar of 9% and 39% for predicting no change", "least_change_taken_as_resolved": "26%"}, "mean bond length": {"bar": "missed, with an error in a change of 2.7% among films, against a bar of 2% and 22% for predicting no change", "least_change_taken_as_resolved": "4%"}, "mean coordination number": {"bar": "missed, with an error in a change of 13% (15% among films), against a bar of 10% and 69% for predicting no change", "least_change_taken_as_resolved": "17%"}}}, "atoms_in_the_cell": {"Nb": 8, "O": 68, "Te": 17, "Zr": 7}, "density_g_per_cm3": 5.239, "youngs_modulus_gpa": 60.58, "mean_coordination": 4.812, "mean_bond_length_angstrom": 2.003, "formation_energy_ev_per_atom": -2.131, "static_dielectric_constant": 20.916, "refractive_index": 2.164, "tauc_gap_ev": 3.903, "bulk_modulus_gpa": 43.807, "shear_modulus_gpa": 23.86, "electronic_dielectric_constant": 4.446, "hse06_gap_between_levels_at_gamma_ev": 4.064, "failures": [], "structure_from_the_learned_potential": {"cubic_cell_side_angstrom": 11.341, "positions_angstrom": {"Nb": [[7.366, 10.316, 7.902], [5.678, 8.163, 0.31], [5.98, 1.777, 2.054], [1.506, 9.201, 3.979], [10.917, 0.237, 1.733], [6.754, 7.567, 6.151], [2.374, 0.321, 6.501], [0.808, 4.674, 10.051]], "O": [[9.132, 7.879, 10.86], [10.804, 10.056, 11.271], [6.609, 4.324, 6.174], [3.513, 7.58, 8.133], [10.647, 4.037, 2.508], [6.387, 2.252, 4.325], [0.097, 6.861, 6.866], [8.327, 5.579, 2.846], [1.032, 10.32, 2.284], [10.414, 7.159, 2.151], [3.174, 0.877, 0.089], [10.838, 8.932, 4.254], [9.366, 7.064, 8.319], [4.281, 2.974, 1.767], [9.489, 9.816, 2.021], [7.282, 8.764, 1.24], [1.504, 4.522, 0.529], [6.537, 3.744, 2.285], [5.501, 7.074, 1.924], [2.566, 5.256, 9.196], [3.302, 0.798, 8.546], [3.358, 5.612, 2.047], [6.571, 8.545, 9.976], [6.386, 1.381, 0.316], [6.104, 8.28, 4.367], [9.922, 1.476, 8.889], [5.411, 5.483, 3.743], [7.83, 6.368, 5.326], [6.581, 6.965, 7.905], [1.562, 2.136, 5.234], [6.565, 6.125, 11.209], [4.581, 9.544, 0.787], [4.482, 4.3, 10.952], [7.73, 0.916, 2.561], [1.289, 10.728, 5.355], [8.535, 3.529, 0.792], [7.937, 9.004, 6.439], [4.125, 7.115, 10.771], [2.918, 9.965, 7.212], [1.722, 3.484, 3.06], [0.444, 8.815, 9.055], [8.983, 9.808, 8.714], [2.105, 8.13, 5.529], [9.515, 0.754, 0.553], [4.895, 0.375, 2.428], [7.433, 2.285, 9.602], [4.595, 6.889, 5.843], [2.158, 9.739, 11.087], [0.417, 4.319, 8.014], [2.547, 1.195, 2.78], [1.741, 7.681, 2.871], [2.54, 5.605, 4.588], [5.595, 9.435, 7.277], [11.209, 4.7, 5.24], [0.134, 6.296, 10.179], [5.607, 2.749, 8.011], [3.787, 0.929, 5.474], [7.752, 4.8, 8.855], [3.218, 9.782, 3.489], [10.603, 3.636, 10.434], [6.191, 11.27, 9.187], [7.866, 0.425, 7.014], [8.843, 3.107, 4.217], [10.53, 1.081, 3.352], [1.976, 2.706, 10.178], [0.937, 1.028, 7.672], [0.701, 1.448, 0.966], [10.261, 2.2, 6.101]], "Te": [[5.607, 1.679, 9.75], [9.481, 5.067, 1.432], [8.662, 9.603, 0.139], [2.739, 6.563, 6.342], [0.668, 8.586, 11.017], [10.421, 8.469, 7.725], [9.394, 8.24, 3.235], [4.344, 5.632, 9.575], [8.073, 1.346, 4.355], [4.647, 7.269, 3.715], [3.134, 2.381, 4.16], [1.654, 5.684, 2.817], [7.389, 3.391, 7.617], [4.131, 9.313, 8.507], [10.505, 5.159, 6.939], [10.385, 0.749, 7.265], [1.943, 0.841, 9.875]], "Zr": [[7.694, 6.741, 9.613], [11.108, 2.96, 4.199], [5.255, 5.003, 1.408], [3.168, 10.75, 1.687], [7.145, 4.515, 4.193], [9.172, 2.306, 10.701], [2.379, 2.76, 1.017]]}}, "structure_relaxed_by_dft": {"cubic_cell_side_angstrom": 11.371, "positions_angstrom": {"Nb": [[7.409, 10.335, 7.906], [5.685, 8.193, 0.288], [5.984, 1.801, 2.051], [1.51, 9.223, 4.01], [10.952, 0.225, 1.736], [6.753, 7.577, 6.178], [2.363, 0.323, 6.54], [0.809, 4.667, 10.073]], "O": [[9.144, 7.88, 10.904], [10.842, 10.047, 11.328], [6.666, 4.306, 6.189], [3.51, 7.613, 8.12], [10.668, 4.033, 2.515], [6.4, 2.255, 4.298], [0.099, 6.851, 6.925], [8.381, 5.58, 2.859], [1.041, 10.357, 2.311], [10.455, 7.214, 2.174], [3.166, 0.873, 0.087], [10.855, 9.015, 4.253], [9.377, 7.108, 8.345], [4.299, 2.985, 1.758], [9.502, 9.848, 2.023], [7.301, 8.79, 1.238], [1.495, 4.52, 0.528], [6.547, 3.785, 2.28], [5.504, 7.105, 1.917], [2.574, 5.288, 9.255], [3.272, 0.741, 8.589], [3.346, 5.65, 2.05], [6.618, 8.57, 10.008], [6.386, 1.402, 0.307], [6.136, 8.284, 4.37], [9.916, 1.535, 8.872], [5.43, 5.52, 3.741], [7.824, 6.367, 5.341], [6.591, 6.955, 7.936], [1.539, 2.129, 5.231], [6.563, 6.14, 11.224], [4.589, 9.565, 0.794], [4.475, 4.339, 10.992], [7.778, 0.994, 2.531], [1.281, 10.741, 5.399], [8.562, 3.545, 0.795], [7.953, 9.008, 6.465], [4.142, 7.142, 10.773], [2.995, 9.994, 7.167], [1.715, 3.49, 3.084], [0.443, 8.827, 9.108], [9.03, 9.856, 8.719], [2.105, 8.153, 5.564], [9.566, 0.752, 0.532], [4.915, 0.38, 2.416], [7.441, 2.264, 9.628], [4.61, 6.906, 5.849], [2.141, 9.771, 11.139], [0.451, 4.307, 8.021], [2.573, 1.216, 2.796], [1.733, 7.699, 2.915], [2.568, 5.642, 4.597], [5.624, 9.423, 7.299], [11.239, 4.713, 5.259], [0.1, 6.277, 10.173], [5.617, 2.816, 8.087], [3.761, 0.961, 5.502], [7.79, 4.785, 8.885], [3.219, 9.823, 3.512], [10.637, 3.615, 10.458], [6.185, 11.293, 9.177], [7.895, 0.426, 7.015], [8.85, 3.107, 4.225], [10.558, 1.085, 3.347], [2.003, 2.7, 10.199], [0.908, 1.029, 7.687], [0.719, 1.442, 0.975], [10.289, 2.213, 6.109]], "Te": [[5.629, 1.662, 9.771], [9.519, 5.061, 1.447], [8.677, 9.598, 0.138], [2.77, 6.594, 6.365], [0.68, 8.602, 11.057], [10.478, 8.465, 7.752], [9.431, 8.288, 3.245], [4.348, 5.642, 9.607], [8.081, 1.356, 4.334], [4.68, 7.297, 3.715], [3.121, 2.392, 4.189], [1.669, 5.709, 2.858], [7.404, 3.384, 7.647], [4.146, 9.341, 8.493], [10.562, 5.141, 6.966], [10.398, 0.77, 7.277], [1.931, 0.839, 9.925]], "Zr": [[7.722, 6.736, 9.629], [11.136, 2.957, 4.212], [5.259, 5.036, 1.411], [3.182, 10.78, 1.711], [7.179, 4.544, 4.201], [9.189, 2.306, 10.729], [2.379, 2.772, 1.025]]}}, "run_times": ["melt and quench on the learned potential PET-MAD-S 1.6 (with VASP's single points, to correct its pressure), 6 runs (100 atoms): 8,429 to 11,486 s each on 4 vCPUs (AMD EPYC).", "r²SCAN+rVV10 relaxation in VASP, 6 runs (100 atoms): 246 to 1,043 s each on 16 vCPUs (AMD EPYC, Intel Xeon).", "r²SCAN response to a field in VASP, 4 runs (100 atoms): 1,514 to 2,076 s each on 16 vCPUs (AMD EPYC, Intel Xeon).", "r²SCAN+rVV10 force constants in VASP, 4 runs (100 atoms): 425 to 1,130 s each on 16 vCPUs (AMD EPYC, Intel Xeon).", "r²SCAN+rVV10 elastic constants in VASP, 6 runs (100 atoms): 488 to 953 s each on 16 vCPUs (AMD EPYC, Intel Xeon).", "HSE06 levels in VASP, 4 runs (100 atoms): 232 to 320 s each on 16 vCPUs (AMD EPYC, Intel Xeon).", "r²SCAN optical spectrum in VASP, 4 runs (100 atoms): 474 to 835 s each on 16 vCPUs (AMD EPYC, Intel Xeon)."]}